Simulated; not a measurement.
{"formula": "NaBa3N", "space_group": "P6_3/mmc", "property": "magnetic ground state among collinear orders", "method": {"name": "r²SCAN+rVV10", "program": "dft", "known_error": "On metals with no moment on V to Ni or in an f shell in our tests, it told rightly whether a magnet has a net moment or is an antiferromagnet in 4 of 7, gave moments to 7 of 18 that have no magnetic order, and made weak magnets' moments several times too large. Its competing phases and elements may have used any of our builds. Put on one zero, their energies agreed within 0.13 meV per atom in nine of ten, but about one magnetic run in fifty ended in another state."}, "notes": ["The moments are spins alone, and a site's is that within a sphere whose radius is about 0.4 of its atom's shortest bond."], "caution": "Some of these results are doubtful; see the notes after them.", "values": {"magnetic_order": "antiferromagnetic", "kind_of_order_is_decided_in_this_method": false, "net_moment_μB_per_formula_unit": 0.0, "site_moments_μB": {"Ba": [0.02, -0.02, 0.01, -0.01, 0.0], "N": [0.01, -0.01, 0.0]}, "list_of_orders": [{"order": "spins opposed in all of the Na–Na pairs at 6.92 Å", "energy_meV_per_magnetic_atom": -8.4}, {"order": "parallel spins", "energy_meV_per_magnetic_atom": 0}, {"order": "spins opposed in half of the Na–Na pairs at 5.98 Å and all at 6.92 Å", "energy_meV_per_magnetic_atom": 1.6}]}, "structure": {"cell": {"a": 8.444, "c": 6.918}, "sites": [["Na", "2c", "1/3", "2/3", 0.25], ["Ba", "6h", 0.8568, 0.7136, 0.25], ["N", "2a", 0, 0, 0]], "relaxed_in": "r²SCAN+rVV10", "starting_structure": "a calculated one from the Materials Project"}, "ground_state": {"method": "r²SCAN+rVV10", "program": "dft", "energy_above_hull_meV_per_atom": 0}, "notes_on_the_results": {"notes": ["By their coarse meshes of k-points, the list's energies can be several meV off.", "The magnetic order is undecided, since the lowest states are too close to rank with confidence. One of them has a net moment of 0.5 μB per formula unit, and the values are for another. Spins are opposed in half of the Ba–Ba pairs at 5.43 Å and in half at 6.29 Å. Each spin is spread over several atoms or lies between them. The spin density's absolute value adds up to 1.07 μB per formula unit, and the moments within atomic spheres, without their signs, to 0.03. The state that counts as parallel spins has a net moment of 0.46 μB per formula unit, though part of that state's own spin density is opposed, so that its absolute value adds up to 0.76. DFT often gives a metal weak moments that the real one lacks, so this one's may not be real.", "This is the lowest state found from eight collinear starts. The list's distances and energies, per magnetic atom, are from rougher runs with fewer k-points, on the structure relaxed from parallel spins. The order that ends lowest has half of Ba–Ba at 5.43 Å opposed. With the two compared states relaxed and with the full k-points, this state lies 16.8 meV per magnetic atom below parallel spins. Most of the moment lies outside the spheres of the atoms that count as magnetic, so these energies aren't couplings between those atoms' spins. The list leaves out the starts that lost their opposed spins, or that were compared only on other k-points, and some higher states. The atoms that count as magnetic here are 1/3 of the Ba.", "In its magnetic order, a distortion strains the crystal by up to 1.4% and shifts atoms by up to 0.06 Å, which is averaged out in the structure that is given. Before that averaging, 5/6 of Ba has 2 N at 2.72 Å and 1/6 has 2 N at 2.69 and 2.71 Å."]}}